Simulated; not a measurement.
{"formula": "La2Bi2Ti3O12", "space_group": "Fmm2", "property": "dielectric response", "method": {"name": "r²SCAN perturbation theory, at 0 K", "program": "dft", "known_error": "In our tests of r²SCAN on salts of Pb or Bi, without spin–orbit coupling, the static permittivity was typically 17% from the measured one and up to 68% (12 crystals), and no electronic permittivity under 10 was compared with a measurement."}, "notes": ["r²SCAN can greatly overstate the polar distortion of a salt of Pb or Bi, and the frequencies and the static permittivity may then be well off.", "The indices and the reflectance, at normal incidence, hold well below the gap and above the vibrations, and the polarisability is by Clausius and Mossotti's relation. A single permittivity is a mean over directions, and the single index and the reflectance follow from the mean electronic permittivity. The principal indices are listed lowest first, and the birefringence is their spread.", "Tensors have x along a and y in the plane of a and b, and a Born tensor is that of the atom at its site's listed position, with a row for each direction of the field. An element's sites are numbered in the structure's order.", "The listed frequencies are harmonic, at Γ and transverse, with each degenerate set given once. Stability away from Γ wasn't calculated.", "The static permittivity is for a cell that keeps its shape, so it leaves out any part from a piezoelectric strain."], "values": {"static_permittivity": 112, "electronic_permittivity": 5.73, "ionic_permittivity": 106, "refractive_index": 2.39, "principal_refractive_indices": [2.357, 2.408, 2.414], "birefringence": 0.057, "reflectance_below_the_gap": 0.169, "electronic_polarisability_Å3_per_formula_unit": 35.7, "static_permittivity_tensor": [[163, 0, 0], [0, 54.1, 0], [0, 0, 119]], "electronic_permittivity_tensor": [[5.8, 0, 0], [0, 5.56, 0], [0, 0, 5.83]], "born_charges_e": [{"site": "La", "mean": 4.3, "tensor": [[4.38, 0, 0], [0, 4.16, -0.01], [0, 0.03, 4.37]]}, {"site": "Bi", "mean": 4.55, "tensor": [[4.67, 0, 0], [0, 4.03, -0.69], [0, -0.16, 4.96]]}, {"site": "Ti1", "mean": 6.48, "tensor": [[6.76, 0, 0], [0, 5.91, 0], [0, 0, 6.77]]}, {"site": "Ti2", "mean": 5.78, "tensor": [[5.72, 0, 0], [0, 5.89, -0.24], [0, -0.2, 5.72]]}, {"site": "O1", "mean": -2.81, "tensor": [[-2.98, -0.54, 0], [-0.21, -2.49, 0], [0, 0, -2.97]]}, {"site": "O2", "mean": -3.04, "tensor": [[-2.53, 0, 0], [0, -4.06, 0.02], [0, 0.03, -2.53]]}, {"site": "O3", "mean": -2.82, "tensor": [[-1.87, 0, 0], [0, -4.4, 0.8], [0, 0.39, -2.18]]}, {"site": "O4", "mean": -3.19, "tensor": [[-3.78, 0, -1.66], [0, -2.0, 0], [-1.65, 0, -3.78]]}, {"site": "O5", "mean": -3.01, "tensor": [[-3.49, -0.03, 1.27], [-0.08, -2.05, 0.08], [1.28, -0.01, -3.49]]}], "infrared_active_frequencies_cm-1": [22, 46, 53, 64, 71, 73, 75, 109, 130, 145, 148, 161, 177, 184, 185, 205, 210, 216, 222, 224, 236, 250, 260, 269, 273, 276, 301, 303, 339, 370, 454, 463, 476, 506, 542, 545, 545, 554, 601, 603, 637, 666, 801, 843], "permittivity_that_each_adds": [13.9, 0.01, 8.48, 2.01, 0.0, 29.1, 27.9, 0.07, 1.12, 1.49, 0.58, 0.15, 1.71, 1.1, 1.14, 0.05, 0.07, 0.33, 5.33, 3.04, 1.99, 0.01, 0.72, 1.19, 1.14, 0.0, 0.01, 0.03, 0.06, 1.89, 0.07, 0.1, 0.12, 0.0, 0.16, 0.08, 0.15, 0.21, 0.23, 0.23, 0.11, 0.0, 0.08, 0.0], "other_optical_frequencies_cm-1": [60, 81, 141, 217, 228, 248, 301, 307, 473, 545], "highest_polar_longitudinal_frequency_cm-1": 845}, "measured": ["Measured on Bi2La2Ti3O12 (I4/mmm): static permittivity 101 (ceramic, at 100 kHz)."], "structure": {"cell": {"a": 5.429, "b": 33.075, "c": 5.439}, "sites": [["La", "8c", 0, 0.0651, 0], ["Bi", "8c", 0, 0.2115, 0.0832], ["Ti", "4a", 0, 0, 0.4989], ["Ti", "8c", 0, 0.1274, 0.5019], ["O", "8b", 0.25, 0.25, 0.2968], ["O", "8c", 0, 0.0583, 0.4973], ["O", "8c", 0, 0.181, 0.4877], ["O", "8d", 0.2509, 0, 0.7464], ["O", "16e", 0.2497, 0.115, 0.2479]], "relaxed_in": "r²SCAN", "starting_structure": "a calculated one from the Alexandria database"}, "ground_state": {"method": "r²SCAN", "program": "dft", "energy_above_hull_meV_per_atom": 0, "magnetic_order": "none"}, "notes_on_the_results": {"notes": ["Of the 106 that the ions add to the mean permittivity, 29.1 comes from the vibration at 73 cm⁻¹ (kinetic energy 70% O and 29% La), 27.9 from that at 75 cm⁻¹ (75% O and 20% La) and 13.9 from that at 22 cm⁻¹ (55% Bi, 22% La and 13% O). The polar vibrations' mean frequency, weighted by what each adds and taken over inverse squares, is 49 cm⁻¹.", "The lowest optical vibration's kinetic energy is 55% Bi, 22% La and 13% O, and the highest one's 74% O and 26% Ti.", "The remaining notes are on the crystal's structure and ground state.", "Without spin–orbit coupling, a wide gap in r²SCAN of an oxide of Bi is typically within about 10% of the measured edge of absorption."]}, "run_times": {"this_property": ["r²SCAN DFPT Γ-point phonons, permittivity and Born charges with their ground state (19 atoms, 60 k-points, further k-points of its own for the field's response): 89 s on 16 vCPUs (Intel Xeon).", "r²SCAN DFPT Γ-point phonons with their ground state (19 atoms, 240 k-points): 2.5 min on 16 vCPUs (Intel Xeon).", "Together these used 63 vCPU-minutes."]}}